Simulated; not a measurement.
{"formula": "Ag2Sc2USe6", "space_group": "C2/m", "property": "a calculation that gave no result", "of": {"calculation": "an absorption spectrum", "settings": {"gap": "HSE06", "wavelength": 589, "thickness": 500}}, "method": {"name": "an absorption spectrum, for the crystal as relaxed in r²SCAN+rVV10", "program": "dft"}, "notes": ["The remaining notes are on the crystal's structure and ground state.", "A partly filled 5f shell has several states in r²SCAN, and a calculation can end in one that is up to 0.1 eV per atom above the lowest, with another gap and another ranking of the magnetic orders.", "The ground state's moments on uranium are the spins alone, without the orbital moments that spin–orbit coupling brings. The real moments on uranium, and their order, may be quite different, or they may vanish.", "With moments on an open 5f shell, the gap in r²SCAN+rVV10 was typically one to two thirds of HSE06's in our tests, both without spin–orbit coupling, which may narrow them.", "r²SCAN+rVV10 can choose the wrong magnetic order, or give one to a crystal that really has none."], "structure": {"cell": {"a": 6.892, "b": 11.983, "c": 6.661, "beta": 102.22}, "sites": [["Ag", "4g", 0, 0.1221, 0], ["Sc", "4h", 0, 0.3335, 0.5], ["U", "2c", 0, 0, 0.5], ["Se", "4i", 0.302, 0, 0.2665], ["Se", "8j", 0.222, 0.1744, 0.7324]], "relaxed_in": "r²SCAN+rVV10", "starting_structure": "a calculated one from the Alexandria database"}, "ground_state": {"method": "r²SCAN+rVV10", "program": "dft", "energy_above_hull_meV_per_atom": 33, "magnetic_order": "antiferromagnetic"}, "notes_on_the_results": {"notes": ["The electrons settled in another state when the spectrum was calculated."]}, "run_times": {"this_calculation": ["r²SCAN+rVV10 single point with independent-particle optics (22 atoms, 90 k-points, 1 k-point for the optics, 77 empty bands, spin-polarised): 11 min on 16 vCPUs (Intel Xeon)."]}}